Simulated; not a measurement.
{"formula": "Dy(OH)3", "space_group": "P6_3/m", "property": "infrared spectrum", "method": {"name": "r²SCAN, from the harmonic vibrations at Γ and the Born charges", "program": "our DFT code", "known_error": "In our tests of r²SCAN on 200 measured infrared and Raman lines of 41 crystals, half of the frequencies were within 1.6% and nine in ten within 7%, soft ones worst, but no intensity was compared with a measurement; none of those tests used our PAW files with 4f in the core."}, "notes": ["By symmetry, the optical modes are 4Ag + 2E1g + 5E2g, seen in Raman spectra alone; 2Au + 4E1u, seen in infrared spectra alone; and 3Bg + 4Bu + 2E2u, seen in neither.", "Only a few kinds of bond are examined in naming a mode's motion, so it may also stretch others.", "The lines are at their harmonic, transverse frequencies. Stability away from Γ wasn't calculated. Intensities are areas, averaged over directions and for a mole of the formula as it's written. A relative one has the largest as 100, and is null where symmetry forbids the line. Brackets give the direction of the field that is absorbed. Only the main shares of the kinetic energy are given.", "Harmonic stretches of bonds to H lie several per cent above the real ones.", "The remaining notes are on the crystal's structure and ground state.", "Dy is calculated as trivalent, with its 4f electrons held in the core, so their moment and levels are left out. Its PAW file is pslibrary's, regenerated with an added f projector that was set by agreement with VASP.", "The gap in r²SCAN is usually too narrow, but the 4f levels that are left out, above all Pr's and Tb's, can really lie inside a wide gap, and make the real one narrower still."], "caution": "Some of these results are doubtful; see the notes after them.", "values": {"infrared_active_lines": 6, "strongest_line_cm-1": 148, "its_intensity_km_per_mol": 1320, "total_intensity_km_per_mol": 2994, "highest_polar_longitudinal_frequency_cm-1": 3803, "lines": [{"frequency_cm-1": 116, "symmetry": "Bg", "relative_intensity": null, "raman_active": false, "kinetic_energy": "Dy 97%"}, {"frequency_cm-1": 136, "symmetry": "E2g", "relative_intensity": null, "raman_active": true, "kinetic_energy": "Dy 95%"}, {"frequency_cm-1": 148, "symmetry": "Au (∥ c)", "relative_intensity": 100, "raman_active": false, "kinetic_energy": "O 50%, H 41%", "motion": "turns OH groups"}, {"frequency_cm-1": 208, "symmetry": "Bu", "relative_intensity": null, "raman_active": false, "kinetic_energy": "O 94%", "motion": "shifts OH groups"}, {"frequency_cm-1": 243, "symmetry": "E1g", "relative_intensity": null, "raman_active": true, "kinetic_energy": "O 90%", "motion": "shifts OH groups"}, {"frequency_cm-1": 277, "symmetry": "E1u (⊥ c)", "relative_intensity": 46, "raman_active": false, "kinetic_energy": "O 74%, Dy 22%", "motion": "shifts OH groups"}, {"frequency_cm-1": 291, "symmetry": "E2u", "relative_intensity": null, "raman_active": false, "kinetic_energy": "O 94%", "motion": "shifts OH groups"}, {"frequency_cm-1": 294, "symmetry": "E2g", "relative_intensity": null, "raman_active": true, "kinetic_energy": "O 91%", "motion": "shifts OH groups"}, {"frequency_cm-1": 298, "symmetry": "Au (∥ c)", "relative_intensity": 0, "raman_active": false, "kinetic_energy": "H 58%, O 27%"}, {"frequency_cm-1": 326, "symmetry": "Ag", "relative_intensity": null, "raman_active": true, "kinetic_energy": "O 95%", "motion": "shifts OH groups"}, {"frequency_cm-1": 349, "symmetry": "Bg", "relative_intensity": null, "raman_active": false, "kinetic_energy": "O 95%", "motion": "shifts OH groups"}, {"frequency_cm-1": 361, "symmetry": "E1u (⊥ c)", "relative_intensity": 9, "raman_active": false, "kinetic_energy": "O 87%", "motion": "shifts OH groups"}, {"frequency_cm-1": 403, "symmetry": "E2g", "relative_intensity": null, "raman_active": true, "kinetic_energy": "O 87%", "motion": "shifts OH groups"}, {"frequency_cm-1": 420, "symmetry": "Ag", "relative_intensity": null, "raman_active": true, "kinetic_energy": "O 96%", "motion": "shifts OH groups"}, {"frequency_cm-1": 477, "symmetry": "E1g", "relative_intensity": null, "raman_active": true, "kinetic_energy": "H 90%", "motion": "turns OH groups"}, {"frequency_cm-1": 481, "symmetry": "Bu", "relative_intensity": null, "raman_active": false, "kinetic_energy": "O 92%", "motion": "shifts OH groups"}, {"frequency_cm-1": 638, "symmetry": "E2u", "relative_intensity": null, "raman_active": false, "kinetic_energy": "H 94%", "motion": "turns OH groups"}, {"frequency_cm-1": 704, "symmetry": "Bu", "relative_intensity": null, "raman_active": false, "kinetic_energy": "H 92%", "motion": "turns OH groups"}, {"frequency_cm-1": 719, "symmetry": "E1u (⊥ c)", "relative_intensity": 45, "raman_active": false, "kinetic_energy": "H 89%", "motion": "turns OH groups"}, {"frequency_cm-1": 744, "symmetry": "Ag", "relative_intensity": null, "raman_active": true, "kinetic_energy": "H 96%", "motion": "turns OH groups"}, {"frequency_cm-1": 748, "symmetry": "E2g", "relative_intensity": null, "raman_active": true, "kinetic_energy": "H 86%", "motion": "turns OH groups"}, {"frequency_cm-1": 784, "symmetry": "Bg", "relative_intensity": null, "raman_active": false, "kinetic_energy": "H 98%", "motion": "turns OH groups"}, {"frequency_cm-1": 3787, "symmetry": "Ag", "relative_intensity": null, "raman_active": true, "kinetic_energy": "H 94%", "motion": "stretches O–H"}, {"frequency_cm-1": 3797, "symmetry": "E2g", "relative_intensity": null, "raman_active": true, "kinetic_energy": "H 94%", "motion": "stretches O–H"}, {"frequency_cm-1": 3797, "symmetry": "E1u (⊥ c)", "relative_intensity": 26, "raman_active": false, "kinetic_energy": "H 94%", "motion": "stretches O–H"}, {"frequency_cm-1": 3797, "symmetry": "Bu", "relative_intensity": null, "raman_active": false, "kinetic_energy": "H 94%", "motion": "stretches O–H"}]}, "structure": {"cell": {"a": 6.253, "c": 3.527}, "sites": [["Dy", "2c", "1/3", "2/3", 0.25], ["O", "6h", 0.3955, 0.0837, 0.25], ["H", "6h", 0.2762, 0.1381, 0.25]], "relaxed_in": "r²SCAN", "starting_structure": "a measured one from the Crystallography Open Database"}, "measured": ["The measured highest Raman-active phonon that isn't an LO mode is about 3600 cm⁻¹, an O–H stretching mode, by Raman spectroscopy, on a powder (Smith-Schmitz and Gysi, 2024).", "A measured frequency includes anharmonicity, which a harmonic one leaves out, and a mode that the measurement doesn't see can lie higher."], "ground_state": {"method": "r²SCAN", "program": "our DFT code", "energy_above_hull_meV_per_atom": 0, "magnetic_order_without_4f_moments": "none"}, "notes_on_the_results": {"notes": ["The Born charges, as means over directions and each element's atoms, are 3.60 for Dy, −1.57 for O and 0.37 for H. A line's dipole needn't follow from the mean Born charges, since their principal values run from −1.85 to −1.10 for O.", "The polar mode at 148 cm⁻¹ is so soft that a small error in the forces would move it far.", "The remaining notes are on the crystal's structure and ground state.", "Learned potentials relaxed some other structures of this formula and put them higher, and DFT didn't calculate them, so one may still be lower."]}, "run_times": {"this_property": ["Our DFT code, r²SCAN DFPT Γ-point phonons, permittivity and Born charges with their ground state (14 atoms, 112 k-points): 70 s on 16 vCPUs (AMD EPYC)."]}}